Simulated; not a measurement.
{"formula": "NaSn2(AsO4)3", "space_group": "R-3c", "property": "band gap", "method": {"name": "HSE06, without phonons or spin–orbit coupling, but for the values that name the coupling", "program": "dft", "known_error": "In our tests on crystals other than halides to which it gave 4 to 6 eV, HSE06 missed 14 measured band gaps by 0.4 eV on average, nearly always too narrow, and 28 edges of absorption by as much, either way."}, "notes": ["The change that spin–orbit coupling makes to the gap is from HSE06 made self-consistent with it."], "caution": "The crystal's structure or ground state is in some doubt; see the notes after the results.", "structure": {"cell": {"a": 9.017, "c": 22.728}, "sites": [["Na", "6b", 0, 0, 0], ["Sn", "12c", 0, 0, 0.1431], ["As", "18e", 0.2904, 0, 0.25], ["O", "36f", 0.0239, 0.1813, 0.9165], ["O", "36f", 0.0232, 0.2031, 0.1882]], "relaxed_in": "r²SCAN", "starting_structure": "a calculated one from the Materials Cloud three-dimensional crystals database, as copied in the data set Massive Atomic Diversity"}, "values": {"band_gap_eV": 4.11, "gap_type": "direct", "valence_top_at": "Γ", "conduction_bottom_at": "Γ", "least_direct_gap_eV": 4.11, "band_gap_with_spin_orbit_eV": 4.11, "least_direct_gap_with_spin_orbit_eV": 4.11}, "ground_state": {"method": "r²SCAN", "program": "dft", "energy_above_hull_meV_per_atom": 6, "band_gap_eV": 2.92, "band_gap_with_spin_orbit_eV": 2.92, "magnetic_order": "none"}, "notes_on_the_results": {"notes": ["The remaining notes are on the crystal's structure and ground state.", "The crystal lies 6 meV per atom above another structure of this formula, one built by analogy with a form of NaSn₂P₃O₁₂, in space group R-3."]}, "run_times": {"this_property": ["HSE06 single point with band energies (36 atoms, 16 k-points, bands at 2 k-points): 53 s on 16 vCPUs (AMD EPYC).", "HSE06 single point (36 atoms, 2×2×2 k-mesh): 13 s on 16 vCPUs (AMD EPYC).", "HSE06+SOC single point (36 atoms, 2×2×2 k-mesh): 49 s on 32 vCPUs (AMD EPYC).", "Together these used 44 vCPU-minutes."]}}